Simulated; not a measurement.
{"formula": "LaCoC2", "space_group": "P4_1", "property": "orbital make-up of the electronic states", "method": {"name": "r²SCAN, with Löwdin's projections of the states", "program": "our DFT code", "known_error": "In our tests on 61 crystals, our DFT code and VASP agreed within 0.05 eV on a centre and 1 point on a share nine times in ten, but another choice of orbitals often changes a share by 10 to 60% of itself, and typically moves a centre by 0.1 eV, or by 0.3 for an early metal's d and 0.7 for a metal's p."}, "notes": ["Our DFT code projects the states on free atoms' orbitals, made orthogonal by Löwdin's method, and our own script averages over energy, so counts and shares are approximate.", "A shell's centre is the mean energy of the middle 80% of its filled states, over all its element's atoms, and its marks are the means around their 10% and 90% points. Its count includes its share of the bonds, so a formally empty shell has one too.", "Energies are from the Fermi level, and states are counted down to −12 eV, or −17 for La 5d and C 2p. A shell may have gaps between its marks, so its centre is a mean and needn't be a level. Weight in a distant band can pull a mark far out, and the centre too.", "Densities of states are of both spins, and are converged to about 5%, except beside narrow peaks and in dips. Those at the Fermi level are averaged over about 0.1 eV, so beside a steep edge they take in its tail.", "The rest of the states lies in shells that aren't named, such as most elements' outer s, or in no orbital, as between the atoms. Most metals' empty p shells aren't projected on, so their neighbours' counts and shares take in part of that weight.", "The d shell of La is wide enough to take in part of the neighbours' states, so its weight in the filled states and at the Fermi level can be too high.", "The f shell of La is empty in the free atom, so its count is mixed in from other states, and its weight in the filled states and at the Fermi level depends much on the projection."], "caution": "The crystal's structure or ground state is in some doubt; see the notes after the results.", "structure": {"cell": {"a": 3.863, "c": 14.467}, "sites": [["La", "4a", 0.1459, 0.1469, 0], ["Co", "4a", 0.3495, 0.641, 0.1533], ["C", "4a", 0.1519, 0.354, 0.6141], ["C", "4a", 0.3429, 0.6394, 0.2881]], "relaxed_in": "r²SCAN", "starting_structure": "a calculated one from the Alexandria database"}, "values": {"filled_shells": {"La 5d": {"electrons_per_atom": 1.9, "centre_eV": -3.68, "lower_mark_eV": -9.5, "upper_mark_eV": -1.1}, "La 4f": {"electrons_per_atom": 0.2, "centre_eV": -2.19, "lower_mark_eV": -6.1, "upper_mark_eV": -0.6}, "Co 3d": {"electrons_per_atom": 7.8, "centre_eV": -1.66, "lower_mark_eV": -4.2, "upper_mark_eV": -0.7}, "C 2p": {"electrons_per_atom": 3.2, "centre_eV": -4.98, "lower_mark_eV": -10.1, "upper_mark_eV": -1.7}}, "states_at_the_fermi_level_per_eV_per_atom": 0.067, "mean_states_per_eV_per_atom_in_ranges_from_the_fermi_level": {"−1.5 to 0 eV": 0.82, "−0.3 to 0 eV": 0.14, "0 to 0.3 eV": 0.24, "0 to 1.5 eV": 0.39}, "shares_at_the_fermi_level_percent": {"Co 3d": 54, "La 5d": 20, "C 2p": 16, "La 4f": 4, "the rest": 6}, "states_at_the_fermi_level_per_eV_per_atom_of_its_element": {"La 5d": 0.055, "La 4f": 0.01, "Co 3d": 0.14, "C 2p": 0.022}}, "ground_state": {"method": "r²SCAN", "program": "our DFT code", "energy_above_hull_meV_per_atom": 0, "magnetic_order": "none"}, "notes_on_the_results": {"notes": ["Within 1.5 eV of the Fermi level the density of states, per eV and atom and averaged over about 0.1 eV, is highest (1.45) at −0.95 eV. It stays above half of that from −2.12 to −0.68 eV, which reaches beyond those 1.5 eV. Within 1.5 eV of the Fermi level it is lowest (0.067) at the Fermi level.", "The remaining notes are on the crystal's structure and ground state.", "The ground state's bands, in r²SCAN, touch or overlap only slightly, and that functional can close a real gap."]}, "run_times": {"this_property": ["Our DFT code, r²SCAN single point with density of states (16 atoms, 243 k-points, 1,445-point k-mesh for the density of states): 66 s on 16 vCPUs (AMD EPYC)."]}}